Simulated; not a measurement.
{"formula": "SrCuScTe2S", "space_group": "Cmcm", "property": "Seebeck coefficient against doping and temperature", "of": {"carriers": "electrons"}, "method": {"name": "Boltzmann equation at a constant relaxation time, on r²SCAN's bands with spin–orbit coupling", "program": "The DFT code and BoltzTraP2 26.3.1", "known_error": "In our tests on 18 doped crystals with gaps under 1 eV in r²SCAN, it missed 76 measured coefficients by 24 μV/K in the median, and nine in ten by under 100. Our checks add no k-points between the lines that a note describes, so a value can occasionally be off by several times what they show, above all where many bands cross near an edge, as in a supercell."}, "notes": ["Each mass is that of one parabolic band with as many electrons and the same conductivity or Seebeck coefficient. Those are of the electrons alone, and count the undoped crystal's own among them.", "The values without an axis are for grains of all orientations side by side.", "While one sign of carrier conducts, the coefficient depends on how the relaxation time changes with energy, and not on its length. The second set of values has scattering in proportion to the density of states, which in doped crystals missed measurements by more, nearly always falling short, and sometimes had the wrong sign.", "Doping only moves the Fermi level in the static crystal's bands, which is crude at 10²¹ per cm³. Phonon drag and polarons are left out, and whether the crystal can be so doped or so heated isn't calculated.", "The remaining notes are on the crystal's structure and ground state.", "r²SCAN puts Cu's and Ag's filled d levels too high, so such a compound's gap is typically 0.6 to 1.1 eV too narrow, and can close."], "caution": "Some of these results are doubtful; see the notes after them.", "values": {"net_doping_per_cm3": [1e+18, 1e+19, 1e+20, 1e+21], "seebeck_coefficient_microvolt_per_K": {"300 K": [-416, -225, -79, -30], "600 K": [-386, -317, -146, -56], "900 K": [-44, -290, -199, -78]}, "seebeck_coefficient_with_scattering_by_density_of_states_microvolt_per_K": {"300 K": [-364, -176, -41, -4], "600 K": [-336, -255, -85, -6], "900 K": [-59, -234, -123, -14]}, "seebeck_coefficient_by_axis_microvolt_per_K": {"a": {"300 K": [-418, -228, -83, -37], "600 K": [-384, -326, -158, -69], "900 K": [-52, -305, -217, -92]}, "b": {"300 K": [-412, -221, -72, 6], "600 K": [-358, -302, -125, 4], "900 K": [52, -233, -160, -7]}, "c": {"300 K": [-412, -221, -75, -16], "600 K": [-438, -309, -136, -29], "900 K": [-198, -318, -181, -48]}}, "conductivity_over_relaxation_time_1e18_per_ohm_m_s": {"300 K": [0.054, 0.53, 4.8, 31], "600 K": [0.061, 0.49, 4.5, 30], "900 K": [0.3, 0.53, 4.1, 28]}, "conductivity_over_relaxation_time_by_axis_1e18_per_ohm_m_s": {"a": {"300 K": [0.088, 0.88, 8.3, 70], "600 K": [0.1, 0.84, 8.0, 68], "900 K": [0.55, 0.95, 7.7, 65]}, "b": {"300 K": [0.043, 0.43, 3.6, 9.7], "600 K": [0.047, 0.37, 3.2, 9.3], "900 K": [0.24, 0.37, 2.6, 8.7]}, "c": {"300 K": [0.031, 0.3, 2.6, 12], "600 K": [0.031, 0.26, 2.3, 11], "900 K": [0.12, 0.26, 2.0, 10]}}, "undoped_seebeck_coefficient_microvolt_per_K": {"300 K": 100, "600 K": 30, "900 K": 14}, "undoped_seebeck_coefficient_with_scattering_by_density_of_states_microvolt_per_K": {"300 K": 162, "600 K": 19, "900 K": -15}, "undoped_seebeck_coefficient_by_axis_microvolt_per_K": {"a": {"300 K": 181, "600 K": 53, "900 K": 7}, "b": {"300 K": 81, "600 K": 83, "900 K": 109}, "c": {"300 K": -218, "600 K": -185, "900 K": -153}}, "undoped_conductivity_over_relaxation_time_1e18_per_ohm_m_s": {"300 K": 0.00014, "600 K": 0.036, "900 K": 0.3}, "undoped_conductivity_over_relaxation_time_by_axis_1e18_per_ohm_m_s": {"a": {"300 K": 0.00026, "600 K": 0.065, "900 K": 0.55}, "b": {"300 K": 0.00011, "600 K": 0.029, "900 K": 0.24}, "c": {"300 K": 6e-05, "600 K": 0.014, "900 K": 0.11}}, "undoped_carriers_of_each_sign_per_cm3": {"300 K": 1200000000000000.0, "600 K": 3.5e+17, "900 K": 3.4e+18}, "fermi_level_above_the_conduction_band_bottom_eV": {"300 K": [-0.06, 0.01, 0.13, 0.42], "600 K": [-0.17, -0.05, 0.11, 0.41], "900 K": [-0.22, -0.13, 0.06, 0.39]}, "conductivity_mass_in_electron_masses": {"300 K": [0.52, 0.53, 0.58, 0.92], "600 K": [0.57, 0.58, 0.62, 0.95], "900 K": [0.64, 0.65, 0.69, 1.0]}, "seebeck_mass_in_electron_masses": {"300 K": [0.55, 0.55, 0.59, 0.98], "600 K": [0.59, 0.59, 0.63, 0.96], "900 K": [0.65, 0.65, 0.69, 0.9]}, "highest_power_factor_over_relaxation_time_1e10_W_per_m_K2_s": {"300 K": 3.3, "600 K": 10, "900 K": 19}, "doping_at_that_power_factor_per_cm3": {"300 K": 4e+19, "600 K": 6e+20, "900 K": 4e+20}, "seebeck_coefficient_at_that_power_factor_microvolt_per_K": {"300 K": -132, "600 K": -72, "900 K": -115}, "with_a_coefficient_of_at_least_100_microvolt_per_K": {"highest_power_factor_over_relaxation_time_1e10_W_per_m_K2_s": {"600 K": 9.9}, "doping_at_that_power_factor_per_cm3": {"600 K": 2e+20}, "seebeck_coefficient_at_that_power_factor_microvolt_per_K": {"600 K": -100}}, "gap_of_these_bands_eV": 0.46}, "structure": {"cell": {"a": 4.111, "b": 14.204, "c": 10.253}, "sites": [["Sr", "4c", 0, 0.2769, 0.25], ["Cu", "4c", 0, 0.5184, 0.25], ["Sc", "4a", 0, 0, 0], ["Te", "8f", 0, 0.3602, 0.5586], ["S", "4c", 0, 0.9373, 0.25]], "relaxed_in": "r²SCAN", "starting_structure": "a calculated one from the Open Quantum Materials Database"}, "ground_state": {"method": "r²SCAN", "program": "dft", "energy_above_hull_meV_per_atom": 45, "magnetic_order": "none"}, "notes_on_the_results": {"notes": ["The undoped crystal's own electrons and holes change the coefficient by 10 μV/K or more up to 10¹⁸ per cm³ at 600 K and up to 10¹⁹ at 900 K, and the second set's often at heavier doping and lower temperature too. Those values hang on the gap, and on giving electrons and holes the same relaxation time. r²SCAN usually makes a gap too narrow. HSE06 gives these bands a gap of 0.90 eV.", "The bands have a gap of 0.46 eV, against a gap of 0.56 eV without spin–orbit coupling.", "Within 0.3 eV of their bottom, the conduction bands have minima at the zone-boundary point k = (0, 1, 0) (one valley). Here k is in the reciprocal axes of the conventional cell. Valleys with a barrier of under 15 meV between them count as one. Where two bands cross, the interpolation can make the crossing look like a valley.", "The sums count the calculated bands' states within 1.2 eV of the band edges, with BoltzTraP2's limit on the Fermi function's argument (fd._FD_XMAX) set to 60. For the second set, our script finds the mean squared velocity at each energy in bins of 0.005 meV, on up to eight randomly shifted k-meshes.", "BoltzTraP2 interpolated the bands from 400 k-points that symmetry leaves distinct, and misses further points near the edges by about 1 meV. The crystal's lattice planes lie up to 10.3 Å apart, so each k-point near a band edge was put on a line of 12 across the zone, at right angles to those planes. As a check, the sums were repeated with lines of half as many, and with a Fourier series that is smoother from one line to the next, each time with other random shifts. That changes the given tables of Seebeck coefficients and conductivities by 3% or less, with a coefficient's size taken as at least 86 μV/K and at most 500.", "The undoped values hang on the gap, and the coefficient above all on the assumption that electrons and holes have the same relaxation time. At 900 K the two sets disagree even in its sign, so the bands alone don't settle it. At 300 K they hold only for a perfect crystal, since a real one's defects can outnumber so few carriers.", "The highest power factor is sought among the dopings of 10¹⁷ to 10²¹ per cm³ that give the coefficient the carriers' own sign, and leave the Fermi level within 0.5 eV of the gap. At 600 K its coefficient is under 100 μV/K in size, so the carriers' own conduction of heat would leave a poor thermoelectric."]}, "run_times": {"this_property": ["r²SCAN+SOC single point with band energies, 4 runs (12 atoms, 81 k-points): from 28 s (bands at 4 k-points) to 47 s (bands at 83 k-points) on 16 vCPUs, summing to 2.4 min.", "r²SCAN+SOC single point with band energies (12 atoms, 81 k-points, bands at 235 k-points): 4.5 min on 16 vCPUs (Intel Xeon).", "BoltzTraP2, band interpolation and Boltzmann transport, 3 runs (12 atoms, 9 bands): from 15 s to 28 s (both of those: 400 irreducible k-points) on 4 vCPUs (AMD EPYC), summing to 70 s.", "BoltzTraP2, band interpolation and search for valleys (12 atoms, 9 bands, 171 irreducible k-points): 5 s on 4 vCPUs (AMD EPYC).", "Together these used 1.9 vCPU-hours."]}}